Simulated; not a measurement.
{"property": "core-level binding energies and their shifts (XPS)", "surface": "amorphous Si₂N₂O with 1.7 NH₂, 3.4 OH and 3.4 NH per nm²", "species": "GaMe3 (trimethylgallium), adsorbed whole. Its Ga is bonded to 1 O of the surface.", "structure_from": "r²SCAN+rVV10 in our DFT code relaxed it, after a search with a learned potential. It's the lowest structure found in which the adsorbate stays whole, and its reactions, which may lead lower, weren't searched for. In that functional it lies at -1.00 eV from the clean slab and the free adsorbate.", "series": ["Core levels after adsorption of the compounds MMe3 on amorphous Si₂N₂O with 1.7 NH₂, 3.4 OH and 3.4 NH per nm², changing the central atom M"], "slab": "The slab was cut from a glass that learned NEP potentials quenched from the melt, and that r²SCAN+rVV10 relaxed to zero stress. Its lower part is held, and the cut bonds there are capped with H. The learned PET-MAD-S 1.6 annealed both the glass and the slab's top, and r²SCAN+rVV10 then chose among several forms. Here its cell has 38 N, 18 O, 35 Si, 33 H, Ga and 3 C in all, on 1.18 nm², which makes 0.85 of the added species per nm². This is one patch of 1.2 nm² of one glass, whose sites differ from each other and from other patches'. Its top has tetrahedra that share an edge, which may be unusually reactive. The clean face is metastable, as a rearranged form of a slab of 115 atoms lies about 2.6 eV lower in r²SCAN+rVV10.", "definition": "A binding energy is the energy that takes one electron out of that atom's core shell, with the other electrons relaxed and the nuclei held, as in the main line of an X-ray photoelectron spectrum (XPS). It counts from the clean face's vacuum level, with the substrate's own lines held where they are on the clean face, as spectra are aligned in practice. A measured spectrum counts from the sample's Fermi level, and so lies several eV lower, so it's the distances between the lines here, the substrate's included, that compare with one. A shift is this line less the other, so that a positive one is a higher binding energy. Its initial-state part is the change in the depth of the shell's Kohn–Sham level without a hole, and its final-state part is the rest, which is negative where the hole is better screened. Satellites, multiplets and vibrations are left out.", "method": "Plane-wave PAW DFT in VASP 6.6.1, in r²SCAN, HSE06 and PBEsol, all on that one structure, with a cutoff of 450 eV, real-space projectors, Gaussian smearing of 0.05 eV, the Γ point, and the Coulomb kernel cut off across the vacuum. The PAW files are N_GW, O, Si_GW, H, Ga_d and C. Each energy is the difference of two self-consistent total energies, with and without the hole (ΔSCF). The hole is spherical and has no spin, and the rest of the core is frozen. The runs have no spin. The electron leaves the slab. Our own classical correction turns the thin slab, with a hole in every cell, into a thick solid with one hole. It treats the hole as a charge in a layered dielectric (after Komsa and Pasquarello, Phys. Rev. Lett. 110, 095505, 2013), whose permittivity is the slab's own answer to a field in r²SCAN. With a hole the bands' fillings are held, with few or no empty bands, so VASP's warnings of too few bands and of their order are expected. The energy is minimised until a step gains under 3 meV, or for at most 16 steps (twice, if those still gain over 30), in PBEsol from the ground state's orbitals, and then in each other functional from the last one's. That aims at the state which grows out of the ground state, though where the hole pulls an empty level down, electrons can drift into it. Charges are Bader's, from critic2, and count the hole's own. They're only a rough guide to a shift, since a hole makes its atom's basin swell, and the border between two atoms of one element moves easily. So a species' gain of Bader electrons overstates what the hole draws from the slab, most of all where its atom is bonded to the surface. A bond here is a distance within about 0.4 Å of the sum of two covalent radii.", "scale": "The calculation gives only differences, so each functional is made to match one measured line of each element, which no shift depends on: Ga 2p3/2 at 1116.4 eV from the Fermi level in gallium (as given by the X-Ray Data Booklet), with HSE06 made to match r²SCAN on GaMe3 gas instead; C 1s at 290.84 eV in CH4 gas (as given by Wang and Chong, 2025); O 1s at 539.9 eV in H2O gas (as given by Ozaki et al., 2016); N 1s at 405.52 eV in NH3 gas (as given by Jana and Herbert, 2023); Si 2p3/2 at 107.1 eV in SiH4 gas (our estimate from the 107.3 eV that Ozaki et al., 2016 give for Si 2p, which we take for the doublet's centre). ", "known_errors": "Our lab check was on OH, water and small molecules on oxides, half of them on TiO₂. r²SCAN missed 14 measured shifts between two lines of one element in one sample by 0.30 eV on average, or 11% of their mean size (HSE06 by 0.31 eV and PBEsol by 0.29 eV), and by 1.1 at most, and had the right sign in 14 of the 14 of 0.2 eV or more. It missed 4 distances between lines of unlike elements by 0.34 eV on average, or 0.16% (HSE06 by 0.26 eV and PBEsol by 0.53 eV), and by 0.5 at most. That met our own marks. It had no case like this one, with such a species on this sort of substrate, so these values' errors may be larger. The scale of Ga is set in a metallic crystal, and carries over to other materials less well. On such scales r²SCAN's binding energies of gases were off from measurements by -0.1 to +0.1 eV for Sn, -1.2 to -0.3 eV for Ti, -1.1 to -0.3 eV for Cr, +0.3 to +0.4 eV for Fe and +0.2 to +0.9 eV for Co (at most 0.3%), and no other element was tested. A distance between such a line and another element's has that error too, and shifts between like compounds should be surer. On the molecules by which we chose the PAW files, r²SCAN's shifts differed on average from those of all-electron PySCF, whose whole core relaxes, by 0.04 eV for Ga (2%; 4 molecules; 0.29 eV in the final-state part alone), 0.05 eV for C (1%; 10 molecules; 0.03 eV in the final-state part alone), 0.03 eV for O (2%; 8 molecules; 0.05 eV in the final-state part alone), 0.04 eV for N (1%; 8 molecules; 0.02 eV in the final-state part alone) and 0.18 eV for Si (7%; 6 molecules; 0.11 eV in the final-state part alone). In tests on a few insulators and semiconductors, a line moved by 0.03 eV on average and 0.16 at most with the holes twice as far apart, at the same coverage (21 holes, in PBEsol); by 0.03 eV on average and 0.10 at most with a thicker slab (9 holes, in PBEsol); by 0.01 eV on average and 0.08 at most with a finer k-mesh (15 holes, in PBEsol); by 0.03 eV on average and 0.13 at most with a cutoff of 600 eV and exact projectors (9 holes, in r²SCAN). Between our thin slabs of one compound, the distance of the substrate's own lines from each other varies by up to about 0.4 eV (0.7 in SrTiO₃). No shift of a surface species from a free molecule was checked against measurements, and such a one also has the error of the face's vacuum level. The lines are for this coverage, and include the field of the species in the other cells. In three PBEsol tests outside metals, a quarter of the coverage moved a line by 0.14 to 0.37 eV, or 14 to 27% of the species' change to the vacuum level. A line also depends on its structure: bonds 0.02 Å shorter moved one molecule's Hf 4f by 0.22 eV.", "substrate": {"about": "Its own lines are of a hole on one atom near the clean slab's middle, which is only 5 Å under its outermost atoms, moved by their initial-state shifts to the mean of that element's atoms there.", "binding_energy_eV": {"Si 2p3/2": {"r²SCAN": 106.66, "HSE06": 106.7, "PBEsol": 106.46}, "N 1s": {"r²SCAN": 402.2, "HSE06": 402.26, "PBEsol": 402.29}, "O 1s": {"r²SCAN": 536.35, "HSE06": 536.32, "PBEsol": 536.35}}, "standard_deviation_of_those_atoms'_levels_in_r²SCAN_eV": {"Si": 0.25, "N": 0.28, "O": 0.31}, "electronic_permittivity_in_the_slab's_middle_in_r²SCAN": 3.4, "change_of_the_vacuum_level_from_the_clean_face's_in_r²SCAN_eV": 0.38}, "lines": [{"line": "Ga 2p3/2", "atom": "Ga1", "which_is": "Ga in GaMe3, bonded to 3 C, and to O of the surface", "atoms_like_it_with_itself": 1, "bond_lengths_ang": {"C": [1.97, 1.98, 1.98], "surface O": [2.16]}, "height_over_the_clean_face's_outermost_heavy_atom_ang": 0.9, "binding_energy_eV": {"r²SCAN": 1121.29, "HSE06": 1121.28, "PBEsol": 1121.15}, "shifts": [{"from": "free GaMe3's Ga bonded to 3 C", "eV": {"r²SCAN": -1.87, "HSE06": -1.88, "PBEsol": -1.92}, "initial-state_part_in_r²SCAN_eV": -0.86, "final-state_part_in_r²SCAN_eV": -1.01}], "in_r²SCAN": {"bader_charge_without_and_with_the_hole_e": [1.34, 1.62], "species'_gain_of_bader_electrons_with_the_hole": 0.13, "correction_for_the_hole's_images_already_included_eV": 2.97}}, {"line": "C 1s", "atom": "C2", "which_is": "C in GaMe3, bonded to 3 H and Ga", "atoms_like_it_with_itself": 3, "bond_lengths_ang": {"H": [1.09, 1.09, 1.1], "Ga": [1.98]}, "height_over_the_clean_face's_outermost_heavy_atom_ang": 0.8, "binding_energy_eV": {"r²SCAN": 288.18, "HSE06": 288.19, "PBEsol": 288.25}, "shifts": [{"from": "free GaMe3's C bonded to 3 H and Ga", "eV": {"r²SCAN": -1.4, "HSE06": -1.41, "PBEsol": -1.43}, "initial-state_part_in_r²SCAN_eV": -0.42, "final-state_part_in_r²SCAN_eV": -0.98}], "in_r²SCAN": {"bader_charge_without_and_with_the_hole_e": [-0.42, -1.22], "species'_gain_of_bader_electrons_with_the_hole": 0.09, "range_of_the_like_atoms'_initial-state_shifts_from_this_one_eV": [-0.11, 0.04], "correction_for_the_hole's_images_already_included_eV": 2.95}}, {"line": "O 1s", "atom": "O3", "which_is": "surface O bonded to H and Si, and to Ga of the species", "atoms_like_it_with_itself": 1, "bond_lengths_ang": {"H": [0.98], "Si": [1.67], "species Ga": [2.16]}, "hydrogen_bonds": ["donated to N, 2.10 Å from the H"], "height_over_the_clean_face's_outermost_heavy_atom_ang": -0.9, "binding_energy_eV": {"r²SCAN": 537.38, "HSE06": 537.36, "PBEsol": 537.3}, "shifts": [{"from": "the substrate's own line", "eV": {"r²SCAN": 1.03, "HSE06": 1.04, "PBEsol": 0.95}, "initial-state_part_in_r²SCAN_eV": 0.68, "final-state_part_in_r²SCAN_eV": 0.35}], "in_r²SCAN": {"bader_charge_without_and_with_the_hole_e": [-1.47, -0.92], "correction_for_the_hole's_images_already_included_eV": 2.71}}], "agreement_of_the_functionals": {"shifts_whose_sign_they_agree_on": 3, "shifts_whose_sign_they_disagree_on": 0, "their_mean_span": "0.06 eV, or 4% of the shifts' mean size"}, "clean_face's_top_atoms'_binding_energies_in_r²SCAN_eV": ["O bonded to H and Si, 1.0 Å deep: 537.09", "O bonded to H and Si, 0.4 Å deep: 537.96", "O bonded to 2 Si, 2.8 Å deep: 536.64"], "structure": {"about": "In Å, with z along the outward normal. The atoms with lines are numbered, and the rest of the species and the slab's nearest atoms follow.", "cell_ang": [[10.922, 0.0, 0.0], [0.068, 10.791, 0.0], [0.0, 0.0, 25.0]], "atoms": ["Ga1 0.00 0.00 0.00", "C2 1.57 1.21 -0.12", "O3 0.56 -0.97 -1.85", "C 0.10 -1.63 1.11", "H -0.59 -2.39 0.74", "H -0.18 -1.41 2.14", "H 1.11 -2.05 1.13", "H 2.47 0.60 -0.06", "H 1.62 1.99 0.64", "H 1.49 1.67 -1.11", "C -1.80 0.76 -0.36", "H -1.82 1.28 -1.32", "H -2.55 -0.03 -0.39", "H -2.08 1.47 0.42", "H 1.06 -1.77 -1.58", "Si -0.25 -1.19 -3.29", "H 3.17 2.29 -1.02", "H -0.38 2.96 -0.42", "H -4.29 1.65 -1.68", "N 0.20 -2.81 -3.73", "O 0.03 2.59 -3.22", "O 4.05 2.61 -1.25", "N -1.90 -1.05 -3.05", "H -2.46 -1.76 -2.58", "H 1.29 -4.27 -0.64", "N -0.34 3.86 -0.87", "N 0.01 0.10 -4.49", "N -2.32 1.46 -4.21", "H -6.75 -0.10 -2.47", "Si -3.31 2.70 -3.56", "N 1.66 -3.78 -1.44", "H -4.44 -2.30 -1.20", "N -4.53 2.26 -2.45", "Si -0.57 3.95 -2.55", "N -2.20 4.00 -3.10", "O -6.16 -0.76 -2.07", "H 2.66 -3.68 -1.36", "Si -0.63 1.75 -4.47"]}, "run_times": ["the ground state of a slab in VASP, in PBEsol and then r²SCAN and then HSE06, with its answer to a field (128 atoms): 1,136 s on 16 vCPUs (AMD EPYC).", "a core hole of a slab in VASP, in PBEsol and then r²SCAN and then HSE06, 3 runs (128 atoms): 485 to 627 s each on 16 vCPUs (AMD EPYC, Intel Xeon)."]}